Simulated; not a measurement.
{"formula": "Ti3SiN4", "space_group": "Pm-3m", "property": "core-level shift in X-ray photoemission", "of": {"line": "N 1s", "reference": "TiN, in space group 225"}, "method": {"name": "r²SCAN without spin–orbit coupling, with a core electron lifted to the Fermi level on one atom in a supercell of 64 atoms, and the valence electrons relaxed (ΔSCF). Our own script subtracts the reference crystal's result", "program": "VASP 6.6.1", "known_error": "Our only tests on magnets were ten lines of Fe, Co, Ni, NiO, Co₃Sn₂S₂, CuBi₂O₄ and VN (to which r²SCAN gives moments), of which divalent Cu's lay 1.5 eV below the measured one, and the others from 0.7 below to 0.4 above, while in ionic oxides without moments most lines were about 1 eV too high."}, "notes": ["The spins were started in the crystal's antiferromagnetic order. The reference, TiN, is calculated with no moments allowed, so any shift includes what the moments themselves do.", "The sites of N are numbered as the structure lists them, and a value without a site is the mean over its atoms.", "A positive shift is a higher binding energy than the reference's. The initial-state part is from the level's depth in the ground state, and the screening part is positive where the hole is screened less well than in the reference. Satellites, vibrations and surfaces are left out.", "The level's depth is from the crystal's own cell, and the screening part from two runs of the supercell with the same settings, with the hole and without. There the hole's atom is a species of its own, and the others may have softer PAW files.", "The reference was calculated at its measured structure."], "caution": "The crystal's structure or ground state is in some doubt; see the notes after the results.", "structure": {"cell": {"a": 4.228}, "sites": [["Ti", "3c", 0, 0.5, 0.5], ["Si", "1a", 0, 0, 0], ["N", "1b", 0.5, 0.5, 0.5], ["N", "3d", 0.5, 0, 0]], "relaxed_in": "r²SCAN", "starting_structure": "an ordered model of a disordered alloy, made by putting other elements into a structure from the Materials Project or the Crystallography Open Database and relaxing it with the learned potential PET-OMat"}, "values": {"binding_energy_from_the_fermi_level_eV": 397.49, "binding_energy_shift_eV": 0.32, "initial_state_part_eV": 0.34, "screening_part_eV": -0.03, "binding_energy_from_the_fermi_level_by_site_eV": {"N1": 397.24, "N2": 397.57}, "binding_energy_shift_by_site_eV": {"N1": 0.07, "N2": 0.4}, "initial_state_part_by_site_eV": {"N1": 0.07, "N2": 0.44}, "screening_part_by_site_eV": {"N1": 0.0, "N2": -0.04}, "counted_from": "the Fermi level", "reference_counted_from": "the Fermi level"}, "ground_state": {"method": "r²SCAN", "program": "our DFT code", "energy_above_hull_meV_per_atom": 467, "magnetic_order": "antiferromagnetic", "kind_of_order_is_decided_in_this_method": false}, "notes_on_the_results": {"notes": ["The remaining notes are on the crystal's structure and ground state.", "The magnetic order is undecided, since the lowest states are too close to rank with confidence. Only some starts reach its moments, and DFT often gives such a metal moments that the real one lacks, so this one's may not be real."]}, "run_times": {"this_property": ["VASP, r²SCAN ground state with its core levels, 2 runs: 46 s (2 atoms, 22×22×22 k-mesh) and 10 min (16 atoms, 9×9×9 k-mesh, spin-polarised) on 16 vCPUs (AMD EPYC).", "VASP, r²SCAN ΔSCF core-level binding energy from a ground state and a core-hole run, 3 runs: from 6.1 min (54 atoms, 4×4×4 k-mesh) to 57 min (64 atoms, 54 k-points, spin-polarised) on 16 vCPUs (AMD EPYC), summing to 90 min.", "Together these used 27 vCPU-hours.", "Its runs, timed or not, include those on its reference."]}}